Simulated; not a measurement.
{"formula": "Hf3ZrO8", "space_group": "P1", "property": "core-level binding energy in X-ray photoemission", "of": {"line": "Zr 3d5/2"}, "method": {"name": "HSE06 without the valence electrons' spin–orbit coupling, with a core electron taken out of one atom in a supercell of 48 atoms, and the valence electrons relaxed (ΔSCF)", "program": "dft", "known_error": "In our tests without moments, this calculation in HSE06 put 15 measured lines of elements past Ti too low by 0.4 to 2.8 eV, so only differences between one element's crystals should be set against measurements."}, "notes": ["The hole leaves the supercell charged. The DFT code adds 0.53 eV for its periodic images, with the electrons' permittivity of 4.7 to 4.9 that it gives in r²SCAN.", "Counted from the valence band's top, an energy tells as much of that top as of the atom's charge, and a spectrum that is counted from the Fermi level would lie higher.", "The energies are the calculation's own, with no measured line to set their scale. In the supercell, the DFT code's search for a lower state of the electrons was off. Satellites, vibrations and surfaces are left out.", "The remaining notes are on the crystal's structure and ground state.", "The gap in r²SCAN is typically 20 to 30% too narrow, by our tests."], "structure": {"cell": {"a": 5.041, "b": 5.069, "c": 5.256, "alpha": 90.09, "beta": 90.01, "gamma": 90.15}, "sites": [["Hf", "1a", 0, 0, 0], ["Hf", "1a", 0, 0.5007, 0.4353], ["Hf", "1a", 0.5346, 0.5004, 0.9356], ["Zr", "1a", 0.5329, 0.0008, 0.4989], ["O", "1a", 0.1954, 0.1417, 0.3358], ["O", "1a", 0.2008, 0.6429, 0.1035], ["O", "1a", 0.3369, 0.1406, 0.8374], ["O", "1a", 0.3373, 0.6371, 0.6027], ["O", "1a", 0.7301, 0.2514, 0.1981], ["O", "1a", 0.7312, 0.7498, 0.2353], ["O", "1a", 0.8069, 0.2504, 0.7001], ["O", "1a", 0.8076, 0.7491, 0.7367]], "relaxed_in": "r²SCAN", "starting_structure": "an ordered model of a disordered alloy, made by putting other elements into a structure from the Materials Project or the Crystallography Open Database and relaxing it with the learned potential PET-OMat"}, "values": {"binding_energy_from_the_valence_band_top_eV": 178.15, "counted_from": "the valence band's top"}, "ground_state": {"method": "r²SCAN", "program": "dft", "energy_above_hull_meV_per_atom": 20, "magnetic_order": "none"}, "notes_on_the_results": {"notes": ["The same calculation in plain r²SCAN gives 180.04 eV. Part of that difference is the core's own, and alike in all of the element's crystals."]}, "run_times": {"this_property": ["HSE06 single point (12 atoms, 32 k-points): 17 s on 16 vCPUs (AMD EPYC).", "r²SCAN DFPT permittivity and Born charges with their ground state (12 atoms, 90 k-points, further k-points of its own for the field's response): 11 s on 16 vCPUs (AMD EPYC).", "pydefect, image-charge correction: 2 s on 4 vCPUs (Intel Xeon).", "HSE06 ΔSCF core-level binding energy from a ground state and a spin-polarised core-hole run (48 atoms, 8 k-points): 21 min on 16 vCPUs (AMD EPYC).", "r²SCAN single point (12 atoms, 32 k-points): 8 s on 4 vCPUs (AMD EPYC).", "r²SCAN ΔSCF core-level binding energy from a ground state and a spin-polarised core-hole run (48 atoms, 8 k-points): 67 s on 16 vCPUs (AMD EPYC).", "Together these used 6.0 vCPU-hours."]}}